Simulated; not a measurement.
{"formula": "Bi2ZnTiO6", "space_group": "Amm2", "property": "phonon spectrum", "method": {"name": "harmonic phonons by finite displacements in r²SCAN", "program": "Our DFT code for the forces and phonopy 4.13 for the interpolation, with our own scripts for the force constants and sums", "known_error": "In our tests of r²SCAN, 11 of 136 crystals with a measured structure had an imaginary mode, and in 7 crystals whose lowest mode was at 20i to 73i cm⁻¹, VASP's lay within 9 cm⁻¹ of it."}, "notes": ["The force constants are from frozen waves at 10 distinct wavevectors, on a superlattice that is at least 11 Å across.", "The LO–TO splitting is from Born charges and ε∞ found by perturbation theory in our DFT code with r²SCAN.", "The optical frequencies at Γ are without the shift of the longitudinal modes.", "The zone's boundary is listed only where a wave doubles the cell.", "The dispersion's lines are in the reciprocal axes of the conventional cell, and run from Γ up to the wave that doubles the primitive cell. A point with * is interpolated, which is least sure for the lowest branches, and can make a real mode imaginary. At ζ = 0 the longitudinal modes have their shift for that direction.", "A negative frequency is an imaginary one.", "Wavevectors q are in the reciprocal axes of the conventional cell.", "The vibrations are calculated without spin–orbit coupling, which can shift them with such heavy atoms.", "The remaining notes are on the crystal's structure and ground state.", "With spin–orbit coupling a gap in r²SCAN is usually too narrow, so it needn't be nearer the real one than the gap without."], "caution": "Some of these results are doubtful; see the notes after them.", "values": {"has_imaginary_modes": true, "most_imaginary_frequency_cm-1": -98, "most_imaginary_at": "q = (0, 0, 1)", "highest_frequency_cm-1": 788, "optical_frequencies_at_gamma_cm-1": [52, 65, 93, 116, 134, 154, 166, 211, 212, 215, 218, 275, 277, 324, 334, 338, 368, 377, 457, 481, 497, 498, 555, 596, 642, 650, 714], "highest_longitudinal_frequency_at_gamma_cm-1": 723, "frequencies_at_zone_boundary_cm-1": {"q = (0, 0, 1)": [-98, -34, 21, 44, 63, 83, 93, 105, 150, 164, 170, 172, 182, 227, 228, 319, 336, 343, 346, 365, 379, 381, 478, 498, 538, 596, 622, 661, 681, 788], "q = (0, 1/2, 1/2)": [-39, 46, 55, 65, 75, 92, 120, 144, 145, 156, 164, 183, 214, 223, 279, 295, 315, 345, 358, 369, 388, 411, 445, 530, 553, 575, 621, 629, 700, 770], "q = (1/2, 0, 1)": [-20, 24, 45, 71, 77, 96, 102, 125, 134, 158, 161, 168, 217, 222, 229, 272, 308, 318, 356, 377, 381, 412, 478, 517, 528, 551, 646, 662, 682, 788], "q = (1/2, 1/2, 1/2)": [14, 51, 64, 74, 81, 100, 129, 144, 146, 171, 181, 203, 209, 222, 272, 289, 309, 325, 360, 380, 382, 414, 474, 495, 537, 582, 607, 676, 678, 769], "q = (1/2, 0, 0)": [45, 60, 61, 62, 80, 102, 118, 150, 167, 181, 209, 224, 226, 238, 247, 283, 308, 326, 347, 383, 422, 481, 495, 498, 537, 555, 602, 638, 715, 724]}, "dispersion_cm-1": {"(ζ, 0, 0)": {"ζ = 0": [0, 0, 0, 52, 92, 116, 134, 139, 154, 166, 211, 212, 215, 263, 275, 277, 324, 334, 338, 377, 423, 481, 494, 498, 539, 555, 596, 642, 714, 723], "ζ = 1/4*": [25, 32, 53, 58, 84, 113, 126, 150, 161, 162, 209, 214, 228, 251, 260, 280, 316, 333, 341, 381, 422, 481, 494, 498, 538, 555, 599, 640, 714, 724], "ζ = 1/2": [45, 60, 61, 62, 80, 102, 118, 150, 167, 181, 209, 224, 226, 238, 247, 283, 308, 326, 347, 383, 422, 481, 495, 498, 537, 555, 602, 638, 715, 724]}, "(0, ζ, 0)": {"ζ = 0": [0, 0, 0, 52, 65, 93, 134, 146, 154, 184, 212, 215, 215, 218, 275, 277, 328, 338, 368, 377, 391, 457, 481, 497, 508, 596, 642, 650, 714, 721], "ζ = 1/2": [20, 31, 41, 63, 77, 101, 103, 143, 152, 168, 170, 179, 216, 230, 256, 281, 316, 350, 354, 378, 391, 425, 450, 518, 553, 573, 632, 647, 697, 767], "ζ = 1": [-98, -34, 21, 44, 63, 83, 93, 105, 150, 164, 170, 172, 182, 227, 228, 319, 336, 343, 346, 365, 379, 381, 478, 498, 538, 596, 622, 661, 681, 788]}, "(0, 0, ζ)": {"ζ = 0": [0, 0, 0, 52, 65, 93, 116, 134, 156, 166, 211, 213, 215, 218, 275, 295, 324, 334, 358, 368, 377, 457, 497, 498, 542, 555, 602, 650, 711, 714], "ζ = 1/2": [-35, 28, 57, 75, 93, 101, 112, 130, 130, 147, 159, 184, 194, 222, 273, 316, 324, 324, 363, 370, 380, 389, 488, 509, 534, 608, 614, 633, 685, 764], "ζ = 1": [-98, -34, 21, 44, 63, 83, 93, 105, 150, 164, 170, 172, 182, 227, 228, 319, 336, 343, 346, 365, 379, 381, 478, 498, 538, 596, 622, 661, 681, 788]}}, "density_of_states": {"bin_width_cm-1": 40, "percent_of_modes": [4, 10, 7, 8, 9, 7, 4, 6, 7, 7, 3, 3, 4, 4, 3, 3, 3, 3, 1, 2], "percent_imaginary": 2.1}, "mean_frequency_cm-1": null, "zero_point_energy_meV_per_atom": null, "vibrational_entropy_J_per_K_mol_atoms": null, "isochoric_heat_capacity_J_per_K_mol_atoms": null}, "structure": {"cell": {"a": 7.435, "b": 5.894, "c": 6.342}, "sites": [["Bi", "4c", 0.2314, 0, 0], ["Zn", "2a", 0, 0, 0.426], ["Ti", "2b", 0.5, 0, 0.4308], ["O", "4c", 0.2588, 0, 0.3328], ["O", "4d", 0, 0.2211, 0.0871], ["O", "4e", 0.5, 0.2475, 0.5985]], "relaxed_in": "r²SCAN", "starting_structure": "a calculated one from the Materials Project"}, "ground_state": {"method": "r²SCAN", "program": "our DFT code", "energy_above_hull_meV_per_atom": 53, "magnetic_order": "none"}, "notes_on_the_results": {"notes": ["There are imaginary modes at 4 of the 10 wavevectors that were calculated. The lowest calculated mode is 98i cm⁻¹ at the zone-boundary point q = (0, 0, 1). It has 99% of its kinetic energy on O. O moves furthest. So the crystal would distort at 0 K, unless zero-point motion prevents it. Heat can make such a structure stable, which harmonic phonons can't show.", "The sums over the modes don't count as values, since they need every mode to be real. With every imaginary mode, which is 2.1% of all, taken as a real one of the same size, the sums over the zone give a mean frequency of 309 cm⁻¹, a zero-point energy of 57.5 meV per atom, and at 298 K an entropy of 26.1 and a heat capacity of 20.0 J/(K·mol of atoms).", "The remaining notes are on the crystal's structure and ground state.", "Another structure of this formula, one from the Materials Project in space group Cm, lies 18 meV per atom below the crystal.", "Without spin–orbit coupling, a wide gap in r²SCAN of an oxide of Bi is typically within about 10% of the measured edge of absorption."]}, "run_times": {"this_property": ["Our DFT code, r²SCAN single point, 21 runs (10 atoms, 128 k-points): 17 to 30 s each on 4 vCPUs (Intel Xeon), summing to 8.8 min.", "Our DFT code, r²SCAN single point, 98 runs: from 5 s (20 atoms, 64 k-points) to 62 s (40 atoms, 32 k-points) on 16 vCPUs, summing to 33 min.", "Our DFT code, r²SCAN DFPT permittivity and Born charges with their ground state (10 atoms, 72 k-points, further k-points of its own for the field's response): 9 s on 16 vCPUs (Intel Xeon).", "phonopy, phonon spectrum and thermal properties from given force constants (10 atoms): 2 s on 4 vCPUs (Intel Xeon).", "phonopy, phonon density of states from given force constants (10 atoms): 2 s on 4 vCPUs (Intel Xeon).", "phonopy, phonon dispersion from given force constants (10 atoms): 1 s on 4 vCPUs (Intel Xeon).", "Together these used 9.5 vCPU-hours."]}}